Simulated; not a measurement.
{"material": "Li(110) on Mo-ended Mo₂B(001) (CuAl₂ structure)", "family": "metal films on borides", "design": {"metal": "Li(110)", "substrate": "Mo2B(001):Mo"}, "interface": "Li(110) on Mo-ended Mo₂B(001) (CuAl₂ structure)", "metal_structure": "bcc", "model": "A clean film on a clean face, at 0 K. It is strained to a common cell with at least six of its atoms to a layer, and never to a smaller one or a multiple of that, even where the two lattices match, so it usually meets the face at many different sites. The work of adhesion is the work to part them, or twice the metal's surface energy if that is less. The contact angle follows from it by the Young–Dupré equation.", "method": "r²SCAN+rVV10 with PAW at 450 eV, in the DFT code. The learned potential PET-MAD searched for the face's reconstruction and the film's placing, and DFT relaxed the lowest that it found, with the ceramic's lower half held and the film's outer layers rigid. There is no dipole correction. Each material's crystal and surface energy, and an insulator's band edges, were calculated once beforehand, and aren't among this design's timed runs.", "check_against_measurements": {"summary": "The work of adhesion was compared with published wetting, mostly read at second hand (Samsonov 1973, Passerone 2006 and 2007, and others). Nearly all is of liquid drops, whose works were divided by 0.78, the median ratio of the liquids' measured tensions to the calculated surface energies. On 18 pairs, changes were 1.21 J/m² off, against 1.36 for predicting none. All 18 were calculated to wet fully, though 13 were measured at over 90°, perhaps on oxidised faces. Each value is then twice the metal's surface energy, whatever the substrate. With one disputed pair, Cu on TiB₂, the method is no better than predicting no change. The height is unchecked. Those pairs are all on TiB₂, ZrB₂ and HfB₂, so the other borides are unchecked, as are films of Sb, Bi and compounds.", "properties": {"work of adhesion": {"bar": "missed, with an error in a change of 1.21 J/m² where at most 0.45 was allowed, and 55% of signs right where 80% were needed", "least_change_taken_as_resolved": "1.3 J/m²"}}}, "warnings": ["This face's ending names its highest atoms, or an ionic crystal's highest cation, which needn't make up its whole outer plane."], "caution": "Some of these results are doubtful; see the notes after them.", "work_of_adhesion_J_per_m2": 1.1, "work_to_part_J_per_m2": 2.2, "work_to_part_before_sides_relax_J_per_m2": 2.35, "work_to_part_by_PET_MAD_J_per_m2": 1.91, "given_back_as_sides_relax_J_per_m2": {"film": 0.12, "ceramic": 0.02}, "contact_angle_degrees": 0, "metal_surface_energy_J_per_m2": 0.55, "ceramic_surface_energy_mean_of_both_faces_J_per_m2": 3.36, "first_layer_above_highest_ceramic_atom_angstrom": 2.36, "first_layer_to_nearest_ceramic_atom": {"Li–Mo": {"least_angstrom": 2.79, "mean_angstrom": 2.84, "film_atoms": 11, "film_atoms_near_the_least": 11, "near_means_within_angstrom": 0.35}, "Li–B": {"least_angstrom": 2.75, "mean_angstrom": 3.8, "film_atoms": 11, "film_atoms_near_the_least": 3, "near_means_within_angstrom": 0.35}}, "in_the_top_angstrom_of_a_cell_of_the_bare_face": "4 Mo and 1 B", "area_angstrom2": 91.7, "film_principal_strains": [0.0181, -0.0401], "angle_as_laid_between_film_shortest_in_plane_bond_and_face_shortest_repeat_degrees": 9.5, "k_mesh": [5, 2, 1], "crystals": ["Mo₂B is indexed in I4/mcm, with a = 5.530 Å, c = 4.740 Å, as DFT relaxed it. It started from the Crystallography Open Database's entry 1511240, which PET-MAD relaxed first."], "structure_relaxed_by_PET_MAD": {"cell_angstrom": [[5.53, 0.0, 0.0], [0.0, 16.59, 0.0], [0.0, 0.0, 28.722]], "elements": ["Mo", "Mo", "Mo", "Mo", "Mo", "Mo", "Mo", "Mo", "Mo", "Mo", "Mo", "Mo", "B", "B", "B", "B", "B", "B", "Mo", "Mo", "Mo", "Mo", "Mo", "Mo", "Mo", "Mo", "Mo", "Mo", "Mo", "Mo", "B", "B", "B", "B", "B", "B", "Mo", "Mo", "Mo", "Mo", "Mo", "Mo", "Mo", "Mo", "Mo", "Mo", "Mo", "Mo", "B", "B", "B", "B", "B", "B", "Mo", "Mo", "Mo", "Mo", "Mo", "Mo", "Mo", "Mo", "Mo", "Mo", "Mo", "Mo", "B", "B", "B", "B", "B", "B", "Li", "Li", "Li", "Li", "Li", "Li", "Li", "Li", "Li", "Li", "Li", "Li", "Li", "Li", "Li", "Li", "Li", "Li", "Li", "Li", "Li", "Li", "Li", "Li", "Li", "Li", "Li", "Li", "Li", "Li", "Li", "Li", "Li", "Li", "Li", "Li", "Li", "Li", "Li", "Li", "Li", "Li", "Li", "Li"], "positions_angstrom": [[3.614, 15.501, 13.28], [3.555, 4.498, 13.288], [3.604, 10.009, 13.266], [1.079, 14.642, 13.306], [1.072, 3.576, 13.28], [1.045, 9.133, 13.272], [1.938, 12.092, 13.269], [1.988, 1.055, 13.309], [1.898, 6.62, 13.286], [4.479, 12.988, 13.277], [4.497, 1.979, 13.278], [4.445, 7.465, 13.306], [2.764, 13.815, 11.869], [2.772, 2.766, 11.866], [2.762, 8.301, 11.872], [5.553, 0.006, 12.543], [5.51, 5.523, 12.522], [5.53, 11.06, 12.476], [0.891, 12.837, 10.957], [0.898, 1.769, 10.971], [0.888, 7.3, 10.964], [3.754, 11.953, 10.951], [3.764, 0.886, 10.968], [3.756, 6.425, 10.968], [4.643, 14.821, 10.967], [4.64, 3.758, 10.964], [4.635, 9.284, 10.956], [1.772, 15.697, 10.973], [1.772, 4.638, 10.963], [1.775, 10.165, 10.951], [2.767, 13.829, 9.906], [2.768, 2.762, 9.91], [2.763, 8.29, 9.902], [0.003, -0.0, 9.646], [-0.002, 5.531, 9.644], [0.0, 11.06, 9.64], [3.703, 15.653, 8.545], [3.703, 4.593, 8.545], [3.703, 10.123, 8.545], [0.938, 14.763, 8.545], [0.938, 3.702, 8.545], [0.938, 9.233, 8.545], [1.828, 11.998, 8.545], [1.828, 0.938, 8.545], [1.828, 6.468, 8.545], [4.593, 12.888, 8.545], [4.593, 1.828, 8.545], [4.593, 7.358, 8.545], [0.0, 16.59, 7.391], [0.0, 5.53, 7.391], [0.0, 11.06, 7.391], [2.765, 13.825, 7.383], [2.765, 2.765, 7.383], [2.765, 8.295, 7.383], [0.929, 12.898, 6.202], [0.929, 1.838, 6.202], [0.929, 7.368, 6.202], [3.692, 11.989, 6.202], [3.692, 0.929, 6.202], [3.692, 6.459, 6.202], [4.601, 14.752, 6.202], [4.601, 3.692, 6.202], [4.601, 9.222, 6.202], [1.838, 15.661, 6.202], [1.838, 4.601, 6.202], [1.838, 10.131, 6.202], [2.765, 13.825, 5.5], [2.765, 2.765, 5.5], [2.765, 8.295, 5.5], [0.0, 16.59, 5.506], [0.0, 5.53, 5.506], [0.0, 11.06, 5.506], [5.502, 11.084, 15.34], [2.766, 9.345, 15.739], [5.636, 8.11, 15.766], [5.322, 14.03, 15.77], [2.655, 12.979, 15.726], [5.337, 16.716, 15.146], [2.524, 16.108, 15.761], [3.604, 19.573, 15.731], [6.49, 19.068, 15.801], [2.933, 22.764, 15.768], [5.64, 21.893, 15.246], [6.769, 10.291, 18.246], [4.271, 8.665, 18.356], [1.726, 7.294, 18.324], [6.371, 13.282, 18.365], [3.86, 11.686, 18.196], [5.836, 16.321, 18.173], [3.374, 14.737, 18.325], [5.268, 19.297, 18.404], [2.795, 17.823, 18.255], [4.809, 22.257, 18.207], [2.221, 20.859, 18.242], [5.247, 10.886, 20.766], [2.734, 9.378, 20.766], [5.75, 7.869, 20.766], [4.744, 13.902, 20.766], [2.231, 12.394, 20.766], [4.242, 16.919, 20.766], [1.728, 15.41, 20.766], [3.739, 19.935, 20.766], [6.755, 18.427, 20.766], [3.236, 22.951, 20.766], [6.253, 21.443, 20.766], [6.756, 10.132, 23.222], [4.242, 8.623, 23.222], [1.728, 7.115, 23.222], [6.253, 13.148, 23.222], [3.739, 11.64, 23.222], [5.75, 16.164, 23.222], [3.236, 14.656, 23.222], [5.247, 19.181, 23.222], [2.734, 17.673, 23.222], [4.744, 22.197, 23.222], [2.231, 20.689, 23.222]]}, "structure_relaxed_by_DFT": {"cell_angstrom": [[5.53, 0.0, 0.0], [0.0, 16.59, 0.0], [0.0, 0.0, 28.722]], "elements": ["Mo", "Mo", "Mo", "Mo", "Mo", "Mo", "Mo", "Mo", "Mo", "Mo", "Mo", "Mo", "B", "B", "B", "B", "B", "B", "Mo", "Mo", "Mo", "Mo", "Mo", "Mo", "Mo", "Mo", "Mo", "Mo", "Mo", "Mo", "B", "B", "B", "B", "B", "B", "Mo", "Mo", "Mo", "Mo", "Mo", "Mo", "Mo", "Mo", "Mo", "Mo", "Mo", "Mo", "B", "B", "B", "B", "B", "B", "Mo", "Mo", "Mo", "Mo", "Mo", "Mo", "Mo", "Mo", "Mo", "Mo", "Mo", "Mo", "B", "B", "B", "B", "B", "B", "Li", "Li", "Li", "Li", "Li", "Li", "Li", "Li", "Li", "Li", "Li", "Li", "Li", "Li", "Li", "Li", "Li", "Li", "Li", "Li", "Li", "Li", "Li", "Li", "Li", "Li", "Li", "Li", "Li", "Li", "Li", "Li", "Li", "Li", "Li", "Li", "Li", "Li", "Li", "Li", "Li", "Li", "Li", "Li"], "positions_angstrom": [[3.63, 15.522, 13.231], [3.547, 4.558, 13.23], [3.616, 10.058, 13.203], [1.053, 14.671, 13.254], [1.041, 3.591, 13.225], [1.013, 9.154, 13.222], [1.933, 12.025, 13.202], [1.974, 1.013, 13.261], [1.872, 6.595, 13.232], [4.506, 12.967, 13.224], [4.541, 1.951, 13.201], [4.474, 7.417, 13.242], [2.76, 13.805, 11.889], [2.776, 2.765, 11.884], [2.763, 8.305, 11.897], [5.556, -0.001, 12.415], [5.51, 5.517, 12.366], [5.532, 11.059, 12.326], [0.912, 12.841, 10.92], [0.919, 1.778, 10.934], [0.911, 7.31, 10.924], [3.747, 11.971, 10.91], [3.757, 0.906, 10.928], [3.742, 6.449, 10.92], [4.62, 14.809, 10.929], [4.622, 3.744, 10.922], [4.614, 9.274, 10.918], [1.782, 15.671, 10.931], [1.778, 4.614, 10.924], [1.782, 10.145, 10.907], [2.766, 13.828, 9.855], [2.768, 2.761, 9.86], [2.762, 8.293, 9.846], [0.004, 0.0, 9.668], [-0.002, 5.53, 9.666], [-0.0, 11.059, 9.66], [3.703, 15.653, 8.545], [3.703, 4.593, 8.545], [3.703, 10.123, 8.545], [0.938, 14.763, 8.545], [0.938, 3.702, 8.545], [0.938, 9.233, 8.545], [1.828, 11.998, 8.545], [1.828, 0.938, 8.545], [1.828, 6.468, 8.545], [4.593, 12.888, 8.545], [4.593, 1.828, 8.545], [4.593, 7.358, 8.545], [0.0, 16.59, 7.391], [0.0, 5.53, 7.391], [0.0, 11.06, 7.391], [2.765, 13.825, 7.383], [2.765, 2.765, 7.383], [2.765, 8.295, 7.383], [0.929, 12.898, 6.202], [0.929, 1.838, 6.202], [0.929, 7.368, 6.202], [3.692, 11.989, 6.202], [3.692, 0.929, 6.202], [3.692, 6.459, 6.202], [4.601, 14.752, 6.202], [4.601, 3.692, 6.202], [4.601, 9.222, 6.202], [1.838, 15.661, 6.202], [1.838, 4.601, 6.202], [1.838, 10.131, 6.202], [2.765, 13.825, 5.5], [2.765, 2.765, 5.5], [2.765, 8.295, 5.5], [0.0, 16.59, 5.506], [0.0, 5.53, 5.506], [0.0, 11.06, 5.506], [5.506, 11.088, 15.383], [2.741, 9.325, 15.745], [5.616, 8.109, 15.75], [5.29, 14.052, 15.758], [2.621, 13.05, 15.709], [5.341, 16.705, 15.152], [2.538, 16.129, 15.763], [3.621, 19.57, 15.71], [6.506, 19.034, 15.78], [2.953, 22.781, 15.767], [5.659, 21.886, 15.303], [6.765, 10.294, 18.215], [4.287, 8.67, 18.333], [1.727, 7.297, 18.292], [6.334, 13.287, 18.338], [3.838, 11.687, 18.147], [5.807, 16.311, 18.128], [3.343, 14.732, 18.314], [5.264, 19.293, 18.364], [2.786, 17.808, 18.248], [4.799, 22.267, 18.203], [2.218, 20.853, 18.194], [5.247, 10.89, 20.739], [2.734, 9.382, 20.739], [5.75, 7.873, 20.739], [4.744, 13.906, 20.739], [2.231, 12.398, 20.739], [4.242, 16.923, 20.739], [1.728, 15.414, 20.739], [3.739, 19.939, 20.739], [6.755, 18.431, 20.739], [3.236, 22.956, 20.739], [6.253, 21.447, 20.739], [6.755, 10.136, 23.195], [4.242, 8.628, 23.195], [1.728, 7.119, 23.195], [6.253, 13.152, 23.195], [3.739, 11.644, 23.195], [5.75, 16.169, 23.195], [3.236, 14.66, 23.195], [5.247, 19.185, 23.195], [2.734, 17.677, 23.195], [4.744, 22.201, 23.195], [2.231, 20.693, 23.195]]}, "work_of_adhesion_is_capped": "The calculated work to part is larger than the metal's own work of cohesion, so the work of adhesion is the latter. The work to part is the interface's, and a margin of under about 0.1 J/m² doesn't settle which would break first.", "notes_on_the_results": {"warnings": ["The first layer's atoms have moved sideways against one another by 0.6 Å in rms, so that layer has turned or rearranged under the rest of the film, and the results are for that structure. In PET-MAD this placing takes 1.91 J/m² to part, against a median of 1.89 for all 16."]}, "run_times": ["search of a film's placings with PET-MAD (116 atoms): 93 s on 16 vCPUs (Intel Xeon).", "r²SCAN+rVV10 relaxation of a slab, 5 runs (44 to 116 atoms): 19 to 313 s each on 16 vCPUs (AMD EPYC, Intel Xeon)."]}